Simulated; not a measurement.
{"formula": "Pd3Bi2S2", "space_group": "C2/m", "property": "vacancy", "of": {"defect": "Pd vacancy", "site": ["Pd", "4g", 0, 0.2227, 0], "charge": 0}, "method": {"name": "r²SCAN supercell, relaxed in a fixed cell", "program": "dft", "known_error": "In 25 pure metals the vacancy's energy was 0.3 eV from the measured one on average and up to 1.1 eV off; no alloy or metallic compound was checked, and of magnetic compounds only two oxides, whose O vacancies were 0.3 and 0.9 eV too high."}, "notes": ["It is in a supercell of 56 atoms that repeats every 11.8 Å.", "In the compound the chemical potential of Pd is at most its element's, and wherever it is lower, the vacancy costs less by as much.", "An element's sites are numbered in the order in which the structure lists them.", "The values leave out spin–orbit coupling.", "The remaining notes are on the crystal's structure and ground state.", "A real form can lie above another if it is made at high pressure or temperature. DFT can also misrank two forms, as r²SCAN puts rutile above anatase, and hcp Co above bcc."], "caution": "The crystal's structure or ground state is in some doubt; see the notes after the results.", "values": {"formation_energy_with_its_atom_put_in_its_element_eV": 0.9, "the_same_with_no_atom_moved_eV": 1.36, "element_as": "fcc Pd (space group Fm-3m, ferromagnetic in r²SCAN, unlike the real metal; the moments lower that metal by about 10 meV per Pd atom)", "change_of_net_moment_muB": 0.0}, "structure": {"cell": {"a": 11.916, "b": 8.387, "c": 8.335, "beta": 134.25}, "sites": [["Pd", "4e", 0.25, 0.25, 0], ["Pd", "4g", 0, 0.2227, 0], ["Pd", "4i", 0.4728, 0, 0.6948], ["Bi", "4i", 0.2474, 0, 0.2366], ["Bi", "4i", 0.2802, 0, 0.783], ["S", "8j", 0.0225, 0.2206, 0.3032]], "relaxed_in": "r²SCAN", "starting_structure": "a calculated one from the Materials Project"}, "ground_state": {"method": "r²SCAN", "program": "dft", "energy_above_hull_meV_per_atom": 11, "magnetic_order": "none"}, "notes_on_the_results": {"notes": ["Of the sites that DFT relaxed, the cheapest is Pd2.", "Relaxing moves the nearest atoms: 2 S by 0.17 Å inwards. The distances that shorten by 0.4 Å or more, to under 3.6 Å, are 2 Bi–S from 3.60 to 2.94 Å.", "A learned potential (PET-OMat) gave DFT its first guesses, and found no other low minimum by pushing the atoms around this vacancy. From the undistorted crystal, DFT reached the same energy. Also relaxed: Pd1, at the same energy (its largest move is Bi's 0.41 Å and its shortest new contact is Bi–S at 2.93 Å); Pd3, 0.25 eV higher (its largest move is Bi's 0.61 Å and its shortest new contact is Bi–S at 2.91 Å). Part of that comparison is only on the relaxation's coarser k-points.", "The remaining notes are on the crystal's structure and ground state.", "The crystal lies 11 meV per atom above another structure of this formula, one from the Materials Project in space group I2_13."]}, "run_times": {"this_property": ["The learned potential PET-OMat, relaxations of a supercell with a vacancy (55 atoms, 3 defect positions): 47 s on 16 vCPUs (Intel Xeon).", "r²SCAN relaxation in a fixed cell, 7 runs (16 k-points): from 70 s (55 atoms, 6 steps) to 2.7 min (56 atoms, 5 steps) on 16 vCPUs (Intel Xeon), summing to 13 min.", "r²SCAN single point, 18 runs: from 26 s (14 atoms, 500 k-points) to 6.8 min (55 atoms, 5×5×5 k-mesh) on 16 vCPUs (Intel Xeon), summing to 31 min.", "r²SCAN single point (14 atoms, 4×4×4 k-mesh): 21 s on 4 vCPUs (Intel Xeon).", "Together these used 12 vCPU-hours.", "Its runs, timed or not, include those on the perfect crystal, but not any shared ones behind its element's energy."]}}